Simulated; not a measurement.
{"formula": "ZnSe", "space_group": "F-43m", "property": "point defect", "of": {"defect": "Ta on Zn's site"}, "method": {"name": "r²SCAN supercell at one k-point, searched from several starting structures in PBEsol, corrected for its size, and set against HSE06's band edges, with the energies of the states that are stable or nearly so from a larger supercell of 128 atoms", "program": "VASP 6.6.1, with our DFT code for the band edges and the permittivity, and pydefect 0.10.1 for the correction", "known_error": "Twenty-nine levels of Ti to Cu, nearly all in tetrahedral semiconductors, were 0.2 eV from measured ones on average, but both in gaps of over 3.5 eV were 0.8 too high; formation energies were 0.5 eV off for Schottky and Frenkel pairs, nearly all in halides, and a like calculation of neutral oxygen vacancies was 0.8 eV off; those tests had no larger supercell and no 4d or 5d guest."}, "notes": ["Where Ta has a partly filled d or f shell, its levels are less sure, since r²SCAN misplaces such a shell.", "Spin–orbit coupling is left out, though it is strong in the 5d shell of Ta, so any level or spin that involves that shell is less sure.", "The remaining notes are on the crystal's structure and ground state.", "The gap in r²SCAN is typically 20 to 30% too narrow, by our tests."], "caution": "Some of these results are doubtful; see the notes after them.", "structure": {"cell": {"a": 5.666}, "sites": [["Zn", "4a", 0, 0, 0], ["Se", "4c", 0.25, 0.25, 0.25]], "relaxed_in": "r²SCAN", "starting_structure": "a measured one from the Crystallography Open Database"}, "values": {"host_band_gap_eV": 2.42, "stable_charges": [3, 2, 1, 0], "further_charges_may_be_stable": true, "transition_levels": [{"charges": "+3/+2", "above_valence_band_eV": 0.47, "below_conduction_band_eV": 1.94}, {"charges": "+2/+1", "above_valence_band_eV": 0.86, "below_conduction_band_eV": 1.56}, {"charges": "+1/0", "above_valence_band_eV": null, "below_conduction_band_eV": null}], "formation_energy_with_fermi_level_at_valence_band_top_eV": {"+3": -0.53, "+2": -0.05, "+1": 0.81, "0": null}, "formation_energy_with_fermi_level_in_mid_gap_eV": 2.01, "growth_for_these_energies": {"favours_the_defect": "most", "chemical_potentials_from_elements_at_0_K_eV": {"Ta": -0.16, "Zn": -0.37}, "in_equilibrium_with": ["solid Ta₃Se₂ (structure by analogy)", "solid ZnTa₄Se₈ (structure by analogy)"]}, "unpaired_electrons": {"+3": 0, "+2": 1, "+1": 2}, "capture_of_a_carrier": {"charge_before": 2, "captures": "electron", "zero_phonon_line_eV": 1.56, "relaxation_energy_eV": 0.28, "mean_phonon_energy_meV": 24, "huang_rhys_factor": 11.7, "classical_barrier_to_nonradiative_capture_eV": 1.42, "emission_peak_if_radiative_eV": 1.27, "emission_width_at_300_K_eV": 0.3}}, "ground_state": {"method": "r²SCAN", "program": "our DFT code", "energy_above_hull_meV_per_atom": 0, "magnetic_order": "none"}, "notes_on_the_results": {"notes": ["Charges from +3 to −3 were calculated, in a supercell of 54 atoms whose images lie 12.0 Å apart. There, at one mean-value k-point, away from Γ, VASP relaxed 35 defect structures with PBEsol, and then, with r²SCAN, the best at each charge that the defect held. A relaxation stops, often at its first step in the second functional, once it is predicted to gain under 4 meV more in the first or 8 meV in the second, and that gain is counted. One that runs out of steps may have up to 50 meV left. The size correction (after Kumagai and Oba) uses a static permittivity of 9.5.", "Aligned by the mean electrostatic potential, HSE06's valence-band top lies 0.33 eV below r²SCAN's, and its conduction-band bottom 0.22 eV above r²SCAN's, whose gap is 1.86 eV with the supercell's settings. Unless it is said below, a deep level stays put while those edges move, so its depth changes by that edge's shift.", "With r²SCAN, VASP also relaxed the states that are stable or nearly so in a larger supercell, of 128 atoms whose images lie 16.0 Å apart, and corrected them likewise. That changed their energies by −0.01 eV at +3, +0.02 eV at +2, +0.01 eV at +1 and +0.02 eV at 0. The results include those changes, while the structures, the relaxation that follows a capture and any other state's energy are the first cell's. Counting from the valence-band top, the first cell alone gave (+3/+2) at 0.44 eV; (+2/+1) at 0.86 eV; (+1/0) not settled.", "The level (+1/0) isn't given: a further electron may well be held like the one before it, but this method can't show how deeply. It isn't known whether the defect can turn negative.", "At a charge of +3, it has 4 Se at 2.43 Å, where Zn had 4 Se at 2.45 Å. At a charge of +2, with one unpaired electron and 85% of the atoms' spin on one Ta, it has 4 Se at 2.47 Å, where Zn had 4 Se at 2.45 Å. At a charge of +1, with two unpaired electrons and 87% of the atoms' spin on one Ta, it has 4 Se at 2.54 Å, where Zn had 4 Se at 2.45 Å.", "At a charge of +2 the defect can capture an electron from the conduction-band bottom, which frees 1.56 eV. The atoms then move, by 2.0 amu^½ Å in mass-weighted distance, and give 0.28 eV to phonons, so the emission peaks at 1.27 eV. Of that relaxation, 0.08 eV is the correction for the cell's size, mostly for the ions' polarisation beyond it. The motion and its forces are only those within the cell. By the forces that set off that motion, the phonons' mean energy is 24 meV, and so the Huang–Rhys factor is 12. That makes the band 0.20 eV wide at half its height in the cold, and 0.30 eV at 300 K. The two states' parabolas cross 1.4 eV up, which is the classical barrier to capture without light. Any error in HSE06's gap passes into these energies. Stiff modes rule the phonons' mean energy, so the Huang–Rhys factor is a lower bound. This isn't the light of a transition within Ta's own d or f shells, which wasn't calculated. In our tests in GaN, this method's emission peaks were 0.15 to 0.9 eV too low.", "These further numbers aren't settled. By r²SCAN's own states, at +3, +2, +1, 0, −1, −2 and −3, (+1/0) lies 0.05 eV inside the conduction band.", "These numbers aren't settled, and are only for information. With the Fermi level at the valence-band top, the formation energy came out at 3.20 eV or less at a charge of 0. A bound isn't a run's energy, but that of the next charge with a weakly bound carrier added.", "With the Fermi level at the valence-band top, the formation energy is 6.02 eV at a charge of −1, 8.94 eV at −2 and 12.05 eV at −3. By these runs those charges are never stable, and in a larger cell the defect may not keep them.", "With the Fermi level less than 0.18 eV above the valence-band top its energy is below zero, so it would form until it had pushed the Fermi level back.", "The size correction reaches 1.8 eV in the first supercell, so the energy at a charge of +3 is less sure. Each charge's spin was chosen at a k-point that splits degenerate levels, and in PBEsol unless another came close there, so a higher one may be the true one. Only the nearest neighbours are listed, so longer bonds may be left out. HSE06 often makes so wide a gap too narrow, by a few tenths of an eV or, in the widest, by over 2 eV, so levels may lie further from one edge or both than is given, and one just inside the true gap may be missed. The edges' error also passes into the formation energies of charged states, and of those with a shallow or localised carrier.", "The functionals r²SCAN, HSE06 and DD-RSH-CAM agree that this defect can turn positive (a donor level), and that it is stable at a charge of +3, +2, +1 and 0. A level counts here however deep it is, and needn't dope the crystal. Further charges may be stable in r²SCAN and HSE06. Of the levels that can be compared, (+3/+2) differs most: r²SCAN, HSE06 and DD-RSH-CAM put it 19%, 19% and 22% of the way up their gaps, and differ by 3% of the gap. Levels that aren't settled in r²SCAN, HSE06 or DD-RSH-CAM are left out of this comparison, and the functionals may differ more on those. These results aren't independent: each hybrid starts from r²SCAN's structures and spins and tries no other charge, and r²SCAN takes HSE06's band edges.", "Across a series of dopants on Zn's site in this crystal, r²SCAN, HSE06 and DD-RSH-CAM mostly agree on the trend of the levels that all three give as values. Among 9 dopants, 42 pairs of those levels have the same charges and lie at least 5% of the gap apart in some functional, and all three put 40 of these pairs in the same order. That leaves out any level that one of them doesn't settle, on which they may agree less. On whether a dopant can turn positive, negative, both or neither anywhere in the gap, they agree for 8 of the 11 whose stable charges all three give."]}, "run_times": {"this_property": ["Our DFT code, r²SCAN single point (2 atoms, 6×6×6 k-mesh): 4 s on 4 vCPUs (Intel Xeon).", "Our DFT code, HSE06 single point (2 atoms, 6×6×6 k-mesh): 4 s on 16 vCPUs (Intel Xeon).", "Our DFT code, r²SCAN single point with band energies (2 atoms, 7×7×7 k-mesh, bands at 4 k-points): 4 s on 4 vCPUs (Intel Xeon).", "Our DFT code, r²SCAN DFPT Γ-point phonons, permittivity and Born charges with their ground state (2 atoms, 7×7×7 k-mesh, 10×10×10 k-mesh for the density and further k-points of its own for the field's response): 21 s on 4 vCPUs (Intel Xeon).", "pydefect, finite-size charge corrections, 42 runs: 1 to 3 s each on 4 vCPUs, summing to 89 s.", "Its runs, timed or not, include those on the perfect crystal, and any on an element, but not those behind its hull of competing phases."]}}